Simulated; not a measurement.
{"material": "amorphous SiO₂/largely crystalline HfO₂ with an oxide layer of Mo, at 3.6×10¹⁴ cations/cm²", "family": "thinner and thicker dipole layers between amorphous silica and largely crystalline hafnia", "design": {"dopant": "Mo", "codopant": null, "share": 50, "cations": 4}, "added_cations_1e14_per_cm2": {"Mo": 3.63}, "method": "Learned potentials made this structure. NEP89 quenched the two films, and PET-MAD relaxed them, and then, with every mass set to 25 u, melted the middle of the stack at 5000 K, held it at 3200 K for 4.5 ps, cooled it to 1400 K in 9 ps and then to 100 K, and relaxed it. r²SCAN at 500 eV (PAW, Γ point, dipole correction) then relaxed it for up to 12 steps, towards 0.12 eV/Å. Atoms tagged 0 stayed where the potentials put them, and those tagged 2 moved as one body. The undoped stacks' and crystalline oxides' values were calculated beforehand in the DFT code, with the same PAW files. A threshold shift is the vacuum step of a blank, which is the same stack with a layer of HfO₂, less this stack's. The blank's layer has as many cations as this one. What HSE06 adds to the blank is taken from a blank with eight. No cell was tested for whether bonds still join the silica to the hafnia.", "check_against_measurements": "At this dose the method failed its check. With La, Al and Y, mean shifts from the blank were 0.165 V off, where predicting no shift gives 0.166, though the three came out in the measured order. From the stack with no layer, which wasn't the check's zero, they were 0.05 V off. The measured values were interpolated or scaled from other doses, and the other elements and quantities are unchecked at this one. No measured shift was compared for Mo.", "limits": "There is no silicon channel, gate metal or fixed charge, and the layer was put at the interface by hand. The potentials have no explicit long-range electrostatics. PET-MAD's energies favour large dipoles more than r²SCAN's do, so it probably exaggerates differences between layers. The slab's free faces can set its gap. The melt's height is fixed by an assumed volume for each oxide, which the added thickness mostly repeats.", "note": "This is one small glass. Its step scatters from glass to glass by 0.6 to 1.2 V, depending on the layer, so only the mean of many is a prediction. A state's shares are as the DFT code divides it among the atoms, and another division would give other shares.", "zero_of_the_shifts": "The blank only adds HfO₂ to HfO₂, which should shift nothing, yet its vacuum step lies 0.21 ± 0.05 V from that of the stack with no layer, for an unknown cause. So the zero of these shifts is unsure by about that much, and those from the blank were mostly more negative than the measured ones. This layer's mean shift is negative from the blank and positive from the stack with no layer, so the calculation doesn't show which way it moves a threshold.", "r2SCAN": {"vacuum_step_hafnia_less_silica_eV": 0.721, "slab_gap_eV": 1.065, "highest_filled_state_shares": {"O": 0.95, "Si": 0.0, "Hf": 0.05, "Mo": 0.0}, "lowest_empty_state_shares": {"O": 0.4, "Si": 0.02, "Hf": 0.01, "Mo": 0.57}, "threshold_shift_V": -2.111, "largest_force_left_eV_per_angstrom": 0.117, "dopants": {"Mo": {"effective_coordination_number": 4.09, "oxygen_bond_angstrom": 1.79, "share_of_its_oxygens_on_Si": 0.29, "share_of_its_oxygens_on_Hf": 0.53}}, "Si_O_Si_bridges": 45, "oxygens_on_one_Si": 6, "O_O_bonds": 0}, "structure_from_the_learned_potentials": {"cell_angstrom": [10.5, 10.5, 29.0], "elements": "O O O O O O O O O O Si O O Si O Si O Si Si Si O O Si O Si Si O O O O O O O O O Si Si Si Si O O O O Si Si Si Si O O O O O O Si O Si Si Si O Si Si O O O Si O O O O O O O O O Hf O O Hf O O O O Hf Hf O Hf Hf O O O O O O O Hf Hf Hf O O O Hf O O O O Hf O O O O O Hf Hf O O O O Hf O O O Hf Hf O O Hf Hf O O O Hf O Hf O O Hf Hf O Hf O Hf O O O O O O O Mo Mo Mo O O O O O O Mo O O", "tags": "1111110101100110011011001100011111101000000011001010110101000101010000002122121222221111211211111221122111122212122222112121221122222111112122111111111111111111", "positions_angstrom": [[1.786, 4.923, 11.793], [3.096, 6.985, 12.527], [9.207, 8.817, 12.771], [1.463, 0.509, 10.062], [9.825, 5.281, 11.274], [10.41, 3.802, 13.376], [4.453, 9.65, 6.893], [9.925, 1.036, 13.168], [8.537, 1.467, 6.444], [8.253, 7.154, 10.781], [3.27, 5.553, 11.771], [7.376, 3.233, 5.131], [0.946, 4.693, 7.133], [4.01, 2.892, 12.747], [5.702, 10.373, 10.586], [6.876, 3.673, 9.054], [5.668, 2.308, 6.656], [7.095, 1.978, 12.804], [1.682, 2.106, 10.462], [7.638, 4.477, 6.172], [7.522, 4.73, 10.085], [6.942, 2.12, 9.612], [7.037, 1.801, 5.916], [3.736, 7.984, 8.952], [9.846, 2.555, 12.489], [0.029, 10.346, 9.601], [4.227, 7.091, 6.545], [0.634, 2.072, 6.724], [2.06, 8.692, 7.026], [8.022, 10.464, 18.161], [4.242, 4.491, 12.472], [3.768, 5.729, 10.247], [7.54, 0.449, 12.462], [9.523, 10.282, 10.84], [0.41, 6.39, 13.51], [10.15, 5.696, 7.156], [8.024, 7.766, 12.258], [1.544, 3.213, 7.462], [5.978, 0.838, 9.303], [6.539, 0.26, 5.539], [0.088, 8.867, 8.858], [5.784, 6.479, 8.521], [7.687, 3.846, 7.67], [4.573, 2.698, 7.782], [5.483, 9.106, 11.559], [4.681, 6.896, 9.619], [0.469, 8.68, 7.276], [9.09, 5.178, 6.031], [5.372, 7.687, 10.806], [5.279, 3.87, 8.696], [5.54, 2.257, 12.501], [10.352, 9.984, 6.501], [2.958, 2.331, 11.522], [9.063, 10.397, 12.354], [9.738, 0.863, 8.631], [0.36, 5.091, 12.48], [5.798, 6.813, 6.914], [8.8, 5.737, 10.117], [4.536, 1.378, 8.738], [9.944, 0.983, 7.03], [3.575, 8.362, 7.363], [6.718, 8.628, 12.498], [6.461, 5.6, 6.085], [1.986, 8.821, 14.605], [6.073, 9.755, 6.756], [8.285, 2.863, 12.105], [9.519, 5.755, 8.65], [6.605, 8.215, 6.604], [3.15, 3.108, 7.121], [6.627, 10.364, 8.171], [1.504, 2.949, 9.05], [10.481, 7.232, 6.759], [4.611, 1.298, 22.052], [6.362, 7.898, 20.053], [1.109, 8.019, 23.441], [1.106, 9.273, 21.858], [8.197, 5.271, 18.193], [6.357, 5.434, 22.341], [7.217, 2.084, 16.989], [1.111, 6.547, 22.054], [6.357, 4.06, 23.811], [8.105, 9.275, 21.858], [9.858, 5.436, 22.341], [4.61, 2.767, 23.443], [2.926, 10.226, 20.2], [1.204, 4.32, 19.398], [4.398, 4.409, 19.144], [9.906, 5.328, 20.19], [8.108, 6.55, 22.051], [2.518, 7.777, 19.784], [7.823, 2.186, 19.396], [1.112, 4.022, 21.861], [6.404, 5.03, 20.036], [7.253, 10.112, 15.482], [0.905, 9.792, 16.494], [1.142, 9.176, 19.715], [6.563, 6.535, 18.625], [2.86, 1.62, 23.869], [2.858, 4.061, 23.82], [4.856, 4.214, 17.104], [9.6, 1.182, 18.612], [9.854, 1.621, 23.868], [2.86, 6.871, 23.869], [9.929, 8.784, 15.229], [4.548, 9.622, 15.113], [8.308, 4.034, 19.764], [4.2, 7.098, 14.931], [6.358, 9.311, 23.816], [8.109, 1.303, 22.043], [4.608, 6.55, 22.05], [0.891, 0.255, 18.271], [9.856, 0.185, 22.342], [4.269, 8.628, 19.861], [6.357, 6.869, 23.868], [9.858, 6.871, 23.867], [4.614, 9.274, 21.856], [4.606, 4.022, 21.86], [2.858, 0.185, 22.341], [4.995, 9.755, 18.168], [0.849, 5.568, 18.004], [1.107, 1.298, 22.058], [6.154, 1.189, 18.72], [4.61, 8.019, 23.441], [9.755, 0.043, 20.224], [2.859, 9.312, 23.81], [8.108, 2.769, 23.437], [3.616, 2.943, 16.413], [0.365, 8.343, 17.69], [8.108, 4.027, 21.855], [6.363, 1.618, 23.866], [8.108, 8.02, 23.442], [9.857, 4.063, 23.812], [6.361, 0.182, 22.34], [2.863, 5.062, 20.237], [2.612, 3.408, 18.125], [9.798, 6.707, 18.422], [8.035, 9.115, 19.729], [9.5, 6.262, 16.002], [1.108, 2.771, 23.445], [10.164, 3.007, 19.118], [2.859, 5.433, 22.346], [9.853, 9.312, 23.814], [9.833, 8.01, 19.977], [6.42, 10.468, 20.268], [2.756, 9.017, 17.196], [8.165, 6.72, 13.538], [2.498, 0.806, 16.164], [4.786, 1.42, 16.968], [7.998, 1.082, 15.809], [3.483, 8.214, 13.899], [3.944, 10.215, 16.642], [5.063, 2.583, 19.451], [0.296, 2.517, 11.206], [7.504, 2.168, 14.382], [4.247, 9.372, 12.562], [4.632, 6.539, 18.583], [3.581, 2.77, 14.302], [9.64, 7.186, 14.601], [8.016, 7.823, 18.076], [9.782, 0.893, 16.323]]}, "structure_after_r2SCAN": {"cell_angstrom": [10.5, 10.5, 29.0], "elements": "O O O O O O O O O O Si O O Si O Si O Si Si Si O O Si O Si Si O O O O O O O O O Si Si Si Si O O O O Si Si Si Si O O O O O O Si O Si Si Si O Si Si O O O Si O O O O O O O O O Hf O O Hf O O O O Hf Hf O Hf Hf O O O O O O O Hf Hf Hf O O O Hf O O O O Hf O O O O O Hf Hf O O O O Hf O O O Hf Hf O O Hf Hf O O O Hf O Hf O O Hf Hf O Hf O Hf O O O O O O O Mo Mo Mo O O O O O O Mo O O", "tags": "1111110101100110011011001100011111101000000011001010110101000101010000002122121222221111211211111221122111122212122222112121221122222111112122111111111111111111", "positions_angstrom": [[1.789, 4.836, 11.735], [3.103, 6.91, 12.433], [9.19, 8.765, 12.767], [1.489, 0.483, 10.001], [9.833, 5.214, 11.251], [10.452, 3.722, 13.354], [4.453, 9.65, 6.893], [9.952, 0.96, 13.158], [8.537, 1.467, 6.444], [8.266, 7.131, 10.786], [3.272, 5.473, 11.723], [7.376, 3.233, 5.131], [0.946, 4.693, 7.133], [4.019, 2.803, 12.716], [5.699, 10.35, 10.566], [6.876, 3.673, 9.054], [5.668, 2.308, 6.656], [7.115, 1.9, 12.833], [1.692, 2.07, 10.442], [7.638, 4.477, 6.172], [7.523, 4.72, 10.083], [6.945, 2.118, 9.594], [7.037, 1.801, 5.916], [3.736, 7.984, 8.952], [9.864, 2.475, 12.49], [0.038, 10.341, 9.594], [4.227, 7.091, 6.545], [0.634, 2.072, 6.724], [2.06, 8.692, 7.026], [7.978, 10.208, 18.071], [4.241, 4.401, 12.416], [3.772, 5.676, 10.194], [7.559, 0.395, 12.394], [9.565, 10.229, 10.838], [0.403, 6.293, 13.485], [10.15, 5.696, 7.156], [7.998, 7.733, 12.269], [1.544, 3.213, 7.462], [5.978, 0.838, 9.303], [6.539, 0.26, 5.539], [0.088, 8.867, 8.858], [5.784, 6.479, 8.521], [7.687, 3.846, 7.67], [4.573, 2.698, 7.782], [5.459, 9.081, 11.544], [4.669, 6.876, 9.617], [0.469, 8.68, 7.276], [9.09, 5.178, 6.031], [5.383, 7.656, 10.788], [5.279, 3.87, 8.696], [5.564, 2.192, 12.504], [10.352, 9.984, 6.501], [2.988, 2.264, 11.458], [9.077, 10.338, 12.343], [9.738, 0.863, 8.631], [0.377, 5.013, 12.45], [5.798, 6.813, 6.914], [8.805, 5.721, 10.125], [4.536, 1.378, 8.738], [9.944, 0.983, 7.03], [3.575, 8.362, 7.363], [6.69, 8.596, 12.491], [6.461, 5.6, 6.085], [1.966, 8.617, 14.552], [6.073, 9.755, 6.756], [8.3, 2.808, 12.144], [9.519, 5.755, 8.65], [6.605, 8.215, 6.604], [3.15, 3.108, 7.121], [6.627, 10.364, 8.171], [1.504, 2.949, 9.05], [10.481, 7.232, 6.759], [4.538, 0.994, 22.006], [6.29, 7.624, 19.981], [1.036, 7.715, 23.396], [1.033, 8.969, 21.812], [8.139, 4.981, 18.136], [6.284, 5.13, 22.295], [7.153, 1.857, 16.97], [1.038, 6.243, 22.008], [6.284, 3.756, 23.766], [8.032, 8.971, 21.813], [9.785, 5.132, 22.296], [4.537, 2.463, 23.397], [2.871, 9.948, 20.133], [1.134, 4.035, 19.36], [4.325, 4.141, 19.098], [9.833, 5.05, 20.138], [8.035, 6.246, 22.005], [2.49, 7.496, 19.74], [7.766, 1.894, 19.38], [1.039, 3.717, 21.816], [6.333, 4.749, 19.98], [7.216, 9.89, 15.407], [0.876, 9.542, 16.504], [1.096, 8.863, 19.692], [6.499, 6.249, 18.569], [2.787, 1.316, 23.823], [2.785, 3.756, 23.774], [4.793, 3.916, 17.05], [9.54, 0.908, 18.604], [9.781, 1.317, 23.823], [2.787, 6.567, 23.823], [9.893, 8.582, 15.224], [4.544, 9.424, 15.038], [8.238, 3.752, 19.722], [4.205, 6.908, 14.807], [6.285, 9.007, 23.771], [8.036, 0.999, 21.997], [4.536, 6.245, 22.004], [0.832, -0.04, 18.256], [9.783, -0.119, 22.296], [4.226, 8.382, 19.824], [6.284, 6.564, 23.822], [9.785, 6.567, 23.822], [4.542, 8.97, 21.811], [4.533, 3.718, 21.814], [2.785, -0.119, 22.296], [4.958, 9.51, 18.097], [0.769, 5.26, 17.938], [1.034, 0.994, 22.012], [6.095, 0.937, 18.678], [4.537, 7.715, 23.395], [9.673, -0.248, 20.181], [2.786, 9.008, 23.764], [8.035, 2.465, 23.392], [3.524, 2.689, 16.379], [0.344, 8.038, 17.627], [8.036, 3.723, 21.81], [6.29, 1.314, 23.82], [8.035, 7.715, 23.397], [9.784, 3.758, 23.767], [6.288, -0.122, 22.295], [2.789, 4.783, 20.185], [2.538, 3.122, 18.084], [9.734, 6.417, 18.374], [7.969, 8.838, 19.672], [9.452, 6.018, 15.944], [1.035, 2.466, 23.4], [10.092, 2.726, 19.104], [2.786, 5.128, 22.3], [9.78, 9.008, 23.768], [9.772, 7.727, 19.92], [6.344, 10.177, 20.2], [2.727, 8.766, 17.145], [8.111, 6.637, 13.5], [2.454, 0.555, 16.122], [4.73, 1.17, 16.906], [7.967, 0.841, 15.822], [3.491, 8.099, 13.859], [3.915, 9.97, 16.598], [5.001, 2.314, 19.393], [0.297, 2.436, 11.188], [7.523, 1.995, 14.408], [4.199, 9.315, 12.51], [4.577, 6.237, 18.485], [3.524, 2.628, 14.231], [9.589, 7.002, 14.588], [7.965, 7.551, 18.024], [9.757, 0.673, 16.283]]}, "run_times": ["melt and quench of 2 cells with the learned potential PET-MAD, 64 runs (160 atoms): 2,015 to 5,347 s each on 4 vCPUs (AMD EPYC, Intel Xeon).", "r²SCAN relaxation, 128 runs (160 atoms): 120 to 696 s each on 16 vCPUs (AMD EPYC, Intel Xeon).", "HSE06 single point, 4 runs (160 atoms): 704 to 788 s each on 16 vCPUs (AMD EPYC, Intel Xeon)."]}